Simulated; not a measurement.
{"formula": "Ca3C3Se", "space_group": "P-6m2", "property": "lattice thermal conductivity", "of": {"temperature_K": 600}, "method": {"name": "the phonons' Boltzmann equation with three-phonon, four-phonon and isotope scattering, and wave-like tunnelling between branches, on forces from r²SCAN", "program": "The DFT code, phono3py 4.13 and FourPhonon 1.3, with our own scripts for the force constants", "known_error": "In our tests near 300 K, some in PBEsol, crystals that were too anharmonic for this method or had imaginary modes came out at 0.3 to 4 times the measured value."}, "notes": ["The crystal is taken as perfectly ordered, and any mixing of its elements on one kind of site, as in a solid solution, would usually lower the conductivity, and greatly if their masses differ widely.", "An element's sites are numbered in the order in which the structure lists them.", "Wavevectors q are in the reciprocal axes of the conventional cell.", "The remaining notes are on the crystal's structure and ground state.", "The gap in r²SCAN is typically 20 to 30% too narrow, by our tests."], "caution": "Some of these results are doubtful; see the notes after them.", "structure": {"cell": {"a": 4.076, "c": 9.236}, "sites": [["Ca", "1a", 0, 0, 0], ["Ca", "2h", "1/3", "2/3", 0.3053], ["C", "1e", "2/3", "1/3", 0], ["C", "2i", "2/3", "1/3", 0.1439], ["Se", "1b", 0, 0, 0.5]], "relaxed_in": "r²SCAN", "starting_structure": "a calculated one from the Open Quantum Materials Database"}, "values": {"conductivity_W_per_m_K": null}, "ground_state": {"method": "r²SCAN", "program": "dft", "energy_above_hull_meV_per_atom": 95, "magnetic_order": "none"}, "notes_on_the_results": {"notes": ["The conductivity isn't settled, since at 600 K the calculated widths of its phonons are on average 14.3% of their frequencies, and we trust this perturbation theory only up to 8%. Without four-phonon scattering, whose calculated rates are unsure once they are so high, the mean width would be 8.1%. The fitted force constants give no imaginary phonon.", "The solution itself came to 1.19 W/(m K), as a mean over directions. That and the figures below may be far off, and count as no values. In our tests, crystals that were too anharmonic mostly came out at 0.4 to 0.9 times their measured conductivities, but CuI at 4 times. The force constants were fitted to the forces in 114 randomly displaced supercells, with Born charges found by perturbation theory with r²SCAN.", "By direction, the solution came to 1.10 W/(m K) in the plane of a and b, and 1.37 along c.", "The heat capacity is 1.98 MJ/(m³ K). In displacements as large as classical thermal motion's, the cubic forces are 23% of the harmonic ones. The strongest bonds set that figure, which says little of a loosely held atom. Over all the modes, most of which carry little heat, the phonons' widths are on average 14.3% of their frequencies, and would be 8.1% without four-phonon scattering. Four-phonon collisions make 26% of the scattering of those that carry the heat.", "Half of the heat is carried by phonons below 79 cm⁻¹, and nine tenths below 254, in a spectrum that reaches 1774 and whose widest gap runs from 1149 to 1644. Half is carried by free paths of over 1.8 nm, in modes that hold 2.4% of the heat capacity. Half is carried by phonons that are faster than 3.0 km/s, and half by those that live longer than 0.71 ps. These medians follow whichever modes still carry the heat, so more scattering can raise them.", "By frequency, in steps of 50 cm⁻¹ from zero, the shares of the heat are 36, 25, 16, 7, 6 and 7%, with 4% above 300. By branch, counted from the lowest at each wavevector, the first 6 carry 13, 22, 25, 6, 5 and 3%, and the other 15 together 26%.", "These are the 8 modes with the largest shares of the heat on this mesh of 1,575 wavevectors, each with its number of equivalent wavevectors, its frequency, speed and lifetime, and their joint share: branch 3 at q = (0, 0, 1/7), ×2, 35 cm⁻¹, 6.5 km/s, 16 ps, 5.7%; branch 3 at q = (1/15, 0, 0), ×6, 39 cm⁻¹, 6.0 km/s, 4.5 ps, 4.8%; branch 2 at q = (1/15, 0, 1/7), ×12, 33 cm⁻¹, 3.8 km/s, 6.5 ps, 4.6%; branch 3 at q = (1/15, 0, 1/7), ×12, 47 cm⁻¹, 5.4 km/s, 2.9 ps, 4.1%; branch 2 at q = (1/15, 0, 0), ×6, 20 cm⁻¹, 3.1 km/s, 7.2 ps, 2.2%; branch 3 at q = (1/15, 0, 2/7), ×12, 71 cm⁻¹, 5.1 km/s, 2.1 ps, 2.1%; branch 2 at q = (1/15, 1/15, 1/7), ×12, 43 cm⁻¹, 3.5 km/s, 3.5 ps, 1.8%; branch 1 at q = (1/15, 0, 1/7), ×12, 24 cm⁻¹, 3.0 km/s, 3.7 ps, 1.6%. The modes nearest Γ also stand for the longer waves that the mesh misses, so their shares, and those of the lowest frequencies, depend on the mesh. The four-phonon rates are sampled at random, so the lifetime and share of a mode that is scattered mostly that way can be far off.", "It would be 54% higher without four-phonon scattering, the same with one isotope of each element, and the same by relaxation times, which treat every collision as resisting the flow. The rise without four-phonon scattering is more than those collisions' share suggests, partly since it rests on modes with little other scattering, which are sampled coarsely. Tunnelling between modes gives 37% of it, or 0.44 W/(m K), which is left out of the shares of the heat above. Our own correction for the longest sound waves, which phono3py's mesh samples poorly, gives 7% of the conductivity. In grains of 100 nm, whose walls scatter every phonon, it is 1.12 W/(m K), or 94% as much. That includes 0.44 W/(m K) of tunnelling, which was calculated again with the walls' scattering added to the modes' widths. Of the heat in those grains, tunnelling aside, half is carried below 88 cm⁻¹ and nine tenths below 259, and the lowest three branches carry 56%. With tunnelling, the conductivity within such a grain is 1.05 W/(m K) along a, 1.05 along b and 1.24 along c. Tunnelling isn't calculated again for the mean values without four-phonon scattering and with one isotope of each element, but is held at 0.44 W/(m K).", "By the fitted force constants, the lowest optical mode at Γ is 91 cm⁻¹, moving the atoms mostly along c, with 71% of its kinetic energy on Ca (71% on Ca1), 18% on Se and 11% on C; and the lowest mode of the waves that double the cell, at A, is 48 cm⁻¹, moving the atoms mostly perpendicular to c, with 55% of its kinetic energy on Se and 40% on Ca (40% on Ca2). A mode can be low because its atoms are heavy, so these shares needn't show which atom is held most loosely.", "At 600 K its phonons are strongly damped. Heat then also shifts their frequencies, which is left out, and can change the value by a third or more.", "A separate calculation of its harmonic spectrum, by frozen waves, found no imaginary mode at its own wavevectors."]}, "run_times": {"this_property": ["Drawing of randomly displaced supercells: 1 s on 4 vCPUs (Intel Xeon).", "r²SCAN single point, 112 runs: from 7 s (21 atoms, 16 k-points) to 28 s (35 atoms, 12 k-points) on 4 vCPUs (AMD EPYC), summing to 25 min.", "r²SCAN single point, 6 runs: from 9 s (21 atoms, 48 k-points) to 22 s (35 atoms, 36 k-points) on 16 vCPUs (AMD EPYC), summing to 92 s.", "r²SCAN DFPT permittivity and Born charges with their ground state (7 atoms, 147 k-points, further k-points of its own for the field's response): 26 s on 4 vCPUs (AMD EPYC).", "phono3py and FourPhonon, phonon Boltzmann transport with three-phonon scattering and randomly sampled four-phonon processes, after a fit of force constants to given forces (7 atoms, 1,575 three-phonon q-points): 2.7 min on 16 vCPUs (AMD EPYC).", "Together these used 2.8 vCPU-hours."]}}